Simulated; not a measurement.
{"formula": "Hf3ZrO8", "space_group": "I-42m", "property": "surface energy and band edges", "of": {"face": "(0 0 1)", "terminations": ["2 O, with 2 Hf at 1.02 Å beneath it as cut", "2 O, with HfZr at 1.03 Å beneath it as cut"]}, "method": {"name": "r²SCAN on a slab, with HSE06 for the band edges that are marked so", "program": "dft", "known_error": "In our tests on ten faces, ionisation energies were on average 0.4 eV off in HSE06 and 0.8 in r²SCAN, and up to 1.1 and 1.7 too low (MgO), and seven faces' affinities 0.3 and 0.4 eV off on average, and up to 0.9 and 1.2; the surface energy is untested."}, "notes": ["The band edges are the crystal's own, and leave out the face's states in the gap, which either side may hold.", "The cut breaks 23.4 Hf–O (2.39 Å) and 7.8 Zr–O (2.39 Å) bonds per nm², for the two new faces together.", "The slab's two sides differ, so its energy and stress are their means, and any pair of numbers is in the order of the terminations.", "The slab is bare and stoichiometric. A learned potential (PET-OMat) chose its cut and starting positions, from which r²SCAN relaxed it, with its middle held. A reconstruction may have been missed.", "The values leave out spin–orbit coupling.", "The remaining notes are on the crystal's structure and ground state.", "The gap in r²SCAN is typically 20 to 30% too narrow, by our tests."], "structure": {"cell": {"a": 5.067, "c": 10.419}, "sites": [["Hf", "2a", 0, 0, 0], ["Hf", "4d", 0, 0.5, 0.25], ["Zr", "2b", 0, 0, 0.5], ["O", "8i", 0.2487, 0.2487, 0.0985], ["O", "8i", 0.2498, 0.2498, 0.3478]], "relaxed_in": "r²SCAN", "starting_structure": "an ordered model of a disordered alloy, made by putting other elements into a structure from the Materials Project or the Crystallography Open Database and relaxing it with the learned potential PET-OMat", "slab": {"atoms": 36, "thickness_A": 15.6, "surface_cell": {"a": 5.07, "b": 5.07, "gamma": 90.0}}}, "values": {"mean_surface_energy_J_per_m2": 1.45, "ionisation_energy_eV": [8.34, 8.26], "electron_affinity_eV": [3.3, 3.23], "ionisation_energy_hse06_eV": [9.06, 9.0], "electron_affinity_hse06_eV": [2.91, 2.84], "filled_surface_states_above_valence_top_eV": 0.74, "empty_surface_states_below_conduction_bottom_eV": 0.26, "mean_tensile_surface_stress_averaged_over_directions_N_per_m": 2.6, "outer_atoms_move_out_from_slab_middle_A": [{"O": -0.06}, {"O": -0.06}]}, "ground_state": {"method": "r²SCAN", "program": "dft", "energy_above_hull_meV_per_atom": 43, "magnetic_order": "none"}, "run_times": {"this_property": ["The learned potential PET-OMat, first guess at the structure, which DFT may not use (12 atoms): 14 s on 4 vCPUs (AMD EPYC).", "The learned potential PET-OMat, screening and relaxations of candidate slabs, 3 runs (at most 128 atoms): from 86 s (1 face) to 6.5 min (12 faces) on 16 vCPUs (AMD EPYC), summing to 10 min.", "r²SCAN single point, 6 runs (cell with vacuum): from 20 s (48 atoms, 12 k-points) to 88 s (96 atoms, 9 k-points) on 16 vCPUs (AMD EPYC), summing to 5.1 min.", "r²SCAN single point, 9 runs: from 12 s (12 atoms, 108 k-points) to 63 s (36 atoms, 16 k-points, cell with vacuum) on 4 vCPUs, summing to 3.9 min.", "r²SCAN relaxation in a fixed cell, 6 runs (cell with vacuum): from 12 s (24 atoms, 16 k-points, 5 steps) to 2.2 min (96 atoms, 9 k-points, 8 steps) on 16 vCPUs (AMD EPYC), summing to 5.0 min.", "r²SCAN single point with band energies, 3 runs (cell with vacuum): from 23 s (36 atoms, 16 k-points, bands at 24 k-points) to 2.1 min (96 atoms, 9 k-points, bands at 15 k-points) on 16 vCPUs (AMD EPYC), summing to 3.6 min.", "r²SCAN single point with band energies (12 atoms, 75 k-points, bands at 1 k-point): 8 s on 4 vCPUs (AMD EPYC).", "HSE06 single point with band energies (12 atoms, 75 k-points, bands at 5 k-points): 19 s on 16 vCPUs (AMD EPYC).", "HSE06 single point, 3 runs (cell with vacuum): from 1.7 min (24 atoms, 9 k-points) to 88 min (60 atoms, 4 k-points) on 16 vCPUs (AMD EPYC), summing to 99 min.", "Together these used 33 vCPU-hours.", "These runs were for 3 cuts of its faces together."]}}